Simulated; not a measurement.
{"material": "amorphous SiO₂/largely crystalline HfO₂ with an oxide layer of 50% Sr and 50% Ti", "family": "dipole layers between amorphous silica and largely crystalline hafnia", "design": {"dopant": "Sr", "codopant": "Ti", "share": 50}, "added_cations_1e14_per_cm2": {"Sr": 3.63, "Ti": 3.63}, "method": "Learned potentials made this structure. NEP89 quenched the two films, and PET-MAD relaxed them, and then, with every mass set to 25 u, melted the middle of the stack at 5000 K, held it at 3200 K for 4.5 ps, cooled it to 1400 K in 9 ps and then to 100 K, and relaxed it. r²SCAN at 500 eV (PAW, Γ point, dipole correction) then relaxed it for up to 12 steps, towards 0.12 eV/Å. Atoms tagged 0 stayed where the potentials put them, and those tagged 2 moved as one body. The undoped stacks' and crystalline oxides' values were calculated beforehand in the DFT code, with the same PAW files. A threshold shift is the vacuum step of a blank, which is the same stack with a layer of HfO₂, less this stack's.", "check_against_measurements": "This method missed its check: for six elements, differences between mean shifts were 0.32 V off, where 0.25 was allowed and predicting no change gives 0.44. That supports a large change's direction, and not its size. The other quantities are unchecked. Measured with Sr alone, in other stacks: the most negative of five caps of unknown dose (Kirsch et al., Applied Physics Letters, 2008), whose shifts were 0.25 to 0.6 V in size (Sivasubramani et al., VLSI Symposium 2007). Measured with Ti alone, in other stacks: about +0.25 V for 1 nm of its oxide (Maeng et al., Applied Physics Letters 96, 082905, 2010).", "limits": "There is no silicon channel, gate metal or fixed charge, and the layer was put at the interface by hand. The potentials have no explicit long-range electrostatics. PET-MAD's energies favour large dipoles more than r²SCAN's do, so it probably exaggerates differences between layers. The slab's free faces can set its gap. The melt's height is fixed by an assumed volume for each oxide, which the added thickness mostly repeats.", "note": "This is one small glass. Its step scatters from glass to glass by 0.6 to 1.2 V, depending on the layer, so only the mean of many is a prediction. A state's shares are as the DFT code divides it among the atoms, and another division would give other shares.", "zero_of_the_shifts": "The blank only adds HfO₂ to HfO₂, which should shift nothing, yet its vacuum step lies 0.26 ± 0.05 V from that of the stack with no layer, for an unknown cause. So the zero of these shifts is unsure by about that much, and those from the blank were mostly more negative than the measured ones.", "threshold_shift_of_all_cells_V": {"mean": -0.597, "standard_error": 0.075, "cells": 128, "mean_from_the_stack_with_no_layer": -0.332}, "r2SCAN": {"vacuum_step_hafnia_less_silica_eV": -0.643, "slab_gap_eV": 3.333, "highest_filled_state_shares": {"Si": 0.0, "O": 0.95, "Hf": 0.05, "Ti": 0.0, "Sr": 0.0}, "lowest_empty_state_shares": {"Si": 0.01, "O": 0.2, "Hf": 0.02, "Ti": 0.77, "Sr": 0.0}, "threshold_shift_V": -1.14, "largest_force_left_eV_per_angstrom": 0.052, "dopants": {"Sr": {"effective_coordination_number": 5.33, "oxygen_bond_angstrom": 2.538, "share_of_its_oxygens_on_Si": 0.48, "share_of_its_oxygens_on_Hf": 0.48}, "Ti": {"effective_coordination_number": 4.32, "oxygen_bond_angstrom": 1.872, "share_of_its_oxygens_on_Si": 0.5, "share_of_its_oxygens_on_Hf": 0.38}}, "Si_O_Si_bridges": 42, "oxygens_on_one_Si": 12, "O_O_bonds": 0}, "structure_from_the_learned_potentials": {"cell_angstrom": [10.5, 10.5, 29.0], "elements": "Si Si Si O O Si O Si O O O O O Si O Si O Si O O O Si O O Si O O O O O Si Si Si O Si Si O Si O O O O Si O Si O O O O O Si Si O O O Si Si O O O Si O O Si O O O O O O O O O O Hf O Hf Hf Hf O O Hf O O O O O O Hf Hf O Hf Hf O O Hf Hf O O Hf Hf Hf O O O Hf O Hf O Hf Hf O O O O O Hf O O Hf O O O O O O O O O O Hf O O O O O Hf O O Hf O O O Hf Ti Sr O O O O Sr O O Sr Ti O O Sr O O Ti O O Ti", "tags": "01111111100001010101110111110010001100111110011111000000000100001001011121112222112112211221212212122121211122121112112211112121121122212122222111111111111111111111", "positions_angstrom": [[6.223, 4.49, 6.532], [6.361, 4.25, 9.639], [8.681, 2.696, 10.79], [3.693, 2.704, 12.313], [8.099, 6.514, 12.977], [2.246, 5.863, 9.853], [1.168, 5.012, 8.989], [0.633, 9.63, 13.452], [8.407, 0.101, 16.33], [4.187, 0.811, 5.881], [7.568, 8.087, 5.983], [6.368, 3.982, 8.06], [7.666, 4.291, 5.784], [4.296, 6.528, 13.806], [9.73, 7.758, 7.464], [4.846, 2.103, 11.39], [4.166, 2.169, 8.075], [6.32, 10.318, 12.19], [9.373, 4.705, 7.718], [8.719, 2.527, 12.345], [4.814, 9.786, 12.526], [3.999, 8.654, 11.725], [4.89, 8.663, 6.336], [2.202, 4.243, 13.693], [6.168, 3.806, 16.316], [6.016, 5.777, 9.927], [5.084, 8.021, 10.708], [6.878, 9.977, 10.74], [3.679, 10.112, 8.175], [10.27, 10.38, 7.192], [7.452, 0.096, 9.364], [9.988, 9.17, 8.205], [6.169, 7.696, 6.792], [6.127, 0.39, 8.357], [5.225, 7.073, 9.431], [3.23, 4.26, 12.462], [9.416, 6.224, 5.434], [9.2, 7.764, 5.929], [10.053, 3.259, 10.125], [4.575, 5.113, 12.964], [3.502, 7.544, 12.792], [1.404, 7.1, 10.502], [1.347, 8.718, 10.475], [8.571, 9.499, 8.883], [10.389, 3.931, 8.731], [3.647, 6.505, 9.118], [8.157, 1.5, 9.774], [7.711, 4.0, 10.461], [2.826, 9.26, 10.814], [7.207, 9.634, 13.338], [9.216, 4.729, 6.088], [3.746, 9.859, 6.555], [6.428, 7.874, 8.415], [5.076, 3.48, 5.926], [2.205, 9.547, 6.014], [0.645, 10.102, 5.858], [0.906, 2.618, 6.189], [0.977, 9.071, 8.826], [0.717, 1.18, 5.386], [5.315, 3.31, 10.441], [3.995, 2.358, 6.455], [5.842, 6.102, 6.494], [2.51, 2.918, 6.063], [4.596, 0.791, 8.838], [4.348, 0.931, 10.405], [0.59, 2.769, 7.809], [10.373, 3.712, 5.512], [0.499, 9.287, 11.801], [10.183, 8.895, 5.163], [5.71, 7.146, 14.245], [6.046, 1.46, 12.312], [7.511, 4.74, 16.301], [9.759, 4.698, 22.015], [6.262, 8.9, 18.06], [8.07, 4.892, 18.33], [2.71, 8.83, 18.108], [1.01, 0.563, 22.308], [6.259, 8.472, 23.404], [2.755, 3.225, 23.407], [6.259, 9.946, 22.015], [4.565, 3.362, 19.938], [9.735, 2.279, 19.724], [6.258, 1.973, 21.822], [2.733, 0.869, 18.242], [4.444, 6.098, 20.174], [4.507, 1.928, 23.78], [1.008, 1.934, 23.78], [4.538, 0.812, 20.1], [6.255, 2.168, 19.672], [9.758, 3.227, 23.407], [2.76, 9.948, 22.021], [9.771, 7.44, 19.658], [6.255, 3.224, 23.406], [1.006, 6.066, 20.13], [1.008, 7.182, 23.78], [9.762, 8.476, 23.409], [4.478, 10.049, 18.374], [2.759, 1.976, 21.821], [8.107, 8.621, 19.761], [4.508, 0.562, 22.306], [4.506, 5.81, 22.3], [7.987, 10.132, 18.364], [6.262, 7.222, 21.818], [1.022, 10.356, 16.375], [8.004, 1.929, 23.778], [1.034, 10.125, 18.512], [6.192, 3.46, 17.96], [2.763, 2.228, 19.719], [8.009, 7.179, 23.773], [1.008, 5.815, 22.304], [6.286, 7.508, 19.651], [1.004, 4.376, 23.833], [6.252, 0.854, 18.098], [0.975, 3.352, 19.947], [9.791, 6.092, 18.147], [4.507, 4.37, 23.828], [1.005, 4.768, 18.462], [2.759, 6.139, 18.198], [9.764, 1.978, 21.823], [2.759, 8.474, 23.407], [6.223, 6.012, 18.323], [9.798, 3.564, 18.003], [0.421, 8.343, 14.456], [7.956, 0.836, 20.112], [8.007, 4.371, 23.829], [8.067, 6.108, 20.116], [9.761, 9.948, 22.02], [8.385, 8.042, 15.434], [7.968, 3.39, 19.777], [6.258, 4.695, 22.015], [2.76, 7.488, 19.72], [9.896, 8.844, 17.737], [4.51, 7.177, 23.773], [2.757, 7.225, 21.82], [9.769, 7.228, 21.821], [4.093, 10.326, 16.202], [8.007, 5.81, 22.302], [0.946, 8.608, 19.9], [2.755, 4.698, 22.018], [8.008, 0.56, 22.307], [4.51, 9.618, 23.832], [8.007, 9.62, 23.832], [1.011, 9.624, 23.837], [4.447, 4.83, 18.527], [9.621, 9.312, 15.724], [7.234, 4.227, 13.184], [9.817, 0.884, 18.307], [9.958, 0.046, 14.165], [6.348, 2.745, 15.145], [1.287, 4.838, 16.311], [10.074, 2.068, 15.905], [3.335, 6.17, 15.03], [2.751, 3.631, 18.204], [6.25, 0.412, 15.331], [2.721, 4.231, 15.486], [2.733, 4.896, 11.074], [4.61, 4.391, 16.338], [1.785, 7.409, 16.205], [2.087, 10.326, 13.852], [4.513, 8.603, 19.865], [2.539, 0.512, 15.537], [2.354, 2.324, 15.553], [1.044, 0.844, 20.196], [7.426, 7.75, 13.896]]}, "structure_after_r2SCAN": {"cell_angstrom": [10.5, 10.5, 29.0], "elements": "Si Si Si O O Si O Si O O O O O Si O Si O Si O O O Si O O Si O O O O O Si Si Si O Si Si O Si O O O O Si O Si O O O O O Si Si O O O Si Si O O O Si O O Si O O O O O O O O O O Hf O Hf Hf Hf O O Hf O O O O O O Hf Hf O Hf Hf O O Hf Hf O O Hf Hf Hf O O O Hf O Hf O Hf Hf O O O O O Hf O O Hf O O O O O O O O O O Hf O O O O O Hf O O Hf O O O Hf Ti Sr O O O O Sr O O Sr Ti O O Sr O O Ti O O Ti", "tags": "01111111100001010101110111110010001100111110011111000000000100001001011121112222112112211221212212122121211122121112112211112121121122212122222111111111111111111111", "positions_angstrom": [[6.223, 4.49, 6.532], [6.402, 4.272, 9.626], [8.702, 2.744, 10.817], [3.767, 2.745, 12.32], [7.762, 6.607, 12.839], [2.288, 5.859, 9.746], [1.152, 5.031, 8.932], [0.32, 9.742, 13.126], [7.985, 0.25, 15.85], [4.187, 0.811, 5.881], [7.568, 8.087, 5.983], [6.368, 3.982, 8.06], [7.666, 4.291, 5.784], [4.04, 6.591, 13.777], [9.73, 7.758, 7.464], [4.888, 2.088, 11.396], [4.166, 2.169, 8.075], [6.282, 10.224, 12.131], [9.373, 4.705, 7.718], [8.709, 2.728, 12.398], [4.75, 9.776, 12.48], [3.894, 8.674, 11.676], [4.89, 8.663, 6.336], [2.009, 4.298, 13.398], [5.852, 3.942, 15.851], [5.991, 5.777, 9.943], [4.968, 8.004, 10.672], [6.838, 9.88, 10.689], [3.679, 10.112, 8.175], [10.27, 10.38, 7.192], [7.45, 0.088, 9.376], [9.988, 9.17, 8.205], [6.169, 7.696, 6.792], [6.127, 0.39, 8.357], [5.208, 7.069, 9.401], [3.194, 4.282, 12.342], [9.416, 6.224, 5.434], [9.2, 7.764, 5.929], [10.092, 3.218, 10.122], [4.442, 5.216, 12.92], [3.304, 7.598, 12.714], [1.497, 7.095, 10.452], [1.328, 8.709, 10.402], [8.571, 9.499, 8.883], [10.389, 3.931, 8.731], [3.668, 6.502, 8.976], [8.126, 1.483, 9.903], [7.801, 4.063, 10.371], [2.751, 9.35, 10.791], [7.106, 9.548, 13.317], [9.216, 4.729, 6.088], [3.746, 9.859, 6.555], [6.428, 7.874, 8.415], [5.076, 3.48, 5.926], [2.205, 9.547, 6.014], [0.645, 10.102, 5.858], [0.906, 2.618, 6.189], [0.977, 9.071, 8.826], [0.717, 1.18, 5.386], [5.456, 3.292, 10.5], [3.995, 2.358, 6.455], [5.842, 6.102, 6.494], [2.51, 2.918, 6.063], [4.596, 0.791, 8.838], [4.34, 0.959, 10.395], [0.59, 2.769, 7.809], [10.373, 3.712, 5.512], [0.301, 9.327, 11.515], [10.183, 8.895, 5.163], [5.386, 7.267, 14.312], [6.069, 1.37, 12.279], [7.092, 5.006, 15.743], [9.311, 4.931, 21.499], [5.808, 9.098, 17.56], [7.649, 5.098, 17.844], [2.254, 9.023, 17.661], [0.562, 0.796, 21.792], [5.811, 8.705, 22.889], [2.307, 3.458, 22.891], [5.811, 10.178, 21.5], [4.112, 3.578, 19.334], [9.287, 2.505, 19.21], [5.811, 2.206, 21.306], [2.238, 1.073, 17.668], [4.011, 6.303, 19.655], [4.059, 2.161, 23.264], [0.561, 2.166, 23.264], [4.055, 1.045, 19.58], [5.837, 2.389, 19.169], [9.311, 3.46, 22.892], [2.312, 10.181, 21.506], [9.315, 7.673, 19.161], [5.808, 3.457, 22.891], [0.556, 6.282, 19.617], [0.561, 7.414, 23.265], [9.314, 8.709, 22.893], [4.038, 10.235, 17.923], [2.311, 2.209, 21.306], [7.616, 8.84, 19.324], [4.061, 0.794, 21.791], [4.059, 6.043, 21.785], [7.558, 10.326, 17.921], [5.814, 7.455, 21.302], [0.536, 10.334, 15.967], [7.557, 2.162, 23.262], [0.556, 10.309, 18.092], [5.943, 3.66, 17.48], [2.316, 2.437, 19.156], [7.562, 7.412, 23.258], [0.56, 6.048, 21.788], [5.83, 7.704, 19.139], [0.557, 4.608, 23.318], [5.802, 1.056, 17.61], [0.563, 3.567, 19.399], [9.369, 6.319, 17.648], [4.06, 4.603, 23.312], [0.523, 4.979, 17.946], [2.314, 6.314, 17.714], [9.317, 2.211, 21.308], [2.312, 8.707, 22.891], [5.757, 6.216, 17.785], [9.311, 3.785, 17.518], [-0.057, 8.46, 14.045], [7.503, 1.064, 19.616], [7.559, 4.604, 23.314], [7.609, 6.328, 19.582], [9.313, 10.181, 21.504], [8.214, 8.02, 15.382], [7.538, 3.626, 19.35], [5.81, 4.928, 21.499], [2.308, 7.682, 19.23], [9.405, 9.064, 17.437], [4.062, 7.41, 23.258], [2.31, 7.458, 21.304], [9.322, 7.46, 21.305], [3.667, 10.496, 15.81], [7.56, 6.043, 21.787], [0.51, 8.818, 19.479], [2.308, 4.931, 21.503], [7.561, 0.793, 21.791], [4.063, 9.851, 23.316], [7.56, 9.853, 23.317], [0.563, 9.857, 23.321], [4.012, 5.065, 17.987], [9.245, 9.506, 15.352], [6.974, 4.419, 12.939], [9.357, 1.074, 17.851], [9.659, 0.231, 13.709], [6.194, 2.836, 14.759], [0.742, 5.024, 15.815], [9.448, 2.339, 14.904], [2.958, 6.228, 14.881], [2.3, 3.826, 17.544], [5.784, 0.546, 14.98], [2.248, 4.276, 15.27], [2.849, 4.827, 10.872], [4.257, 4.355, 15.86], [1.307, 7.56, 15.758], [1.773, 10.37, 13.592], [4.072, 8.806, 19.394], [2.062, 0.648, 15.278], [1.712, 2.423, 15.161], [0.629, 1.084, 19.696], [7.148, 7.713, 13.948]]}, "run_times": ["melt and quench of 2 cells with the learned potential PET-MAD, 64 runs (164 atoms): 2,207 to 5,026 s each on 4 vCPUs (AMD EPYC, Intel Xeon).", "r²SCAN relaxation, 128 runs (164 atoms): 118 to 1,129 s each on 16 vCPUs (AMD EPYC, Intel Xeon).", "HSE06 single point, 4 runs (164 atoms): 443 to 894 s each on 16 vCPUs (AMD EPYC, Intel Xeon)."]}